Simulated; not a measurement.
{"formula": "Cu3PSe2S2", "space_group": "Pmn2_1", "property": "point defect", "of": {"defect": "interstitial S"}, "method": {"name": "HSE06 supercell at one k-point, with the atoms held where r²SCAN left them after a search in PBEsol, and corrected for its size", "program": "VASP 6.6.1, with our DFT code for the band gap and the permittivities, and pydefect 0.10.1 for the correction"}, "notes": ["Charges from 0 to −2 were calculated, in a supercell of 64 atoms whose images lie 11.6 Å apart. There, at one mean-value k-point, away from Γ, VASP relaxed 13 defect structures with PBEsol, and then, with r²SCAN, the best at each charge that the defect held. A relaxation stops, often at its first step in the second functional, once it is predicted to gain under 4 meV more in the first or 8 meV in the second, and that gain is counted. One that runs out of steps may have up to 50 meV left. The size correction (after Kumagai and Oba) uses a static permittivity of 11.4 to 11.8 by axis.", "VASP then ran HSE06 on one of the defect's structures and on the perfect cell, with the atoms held. Those are the states that were stable in r²SCAN or might become so, and the hybrid hasn't tested any other charge. The valence-band top is the perfect cell's highest level, moved by r²SCAN's step from its k-point to the true top, and the gap of 1.6 eV is HSE06's by our DFT code.", "Only its likeliest places were calculated, so a lower one may have been missed. Only the nearest neighbours are listed, so longer bonds may be left out.", "The remaining notes are on the crystal's structure and ground state.", "r²SCAN puts Cu's and Ag's filled d levels too high, so such a compound's gap is typically 0.6 to 1.1 eV too narrow, and can close."], "values": {"host_band_gap_eV": 1.57, "stable_charges": [0], "further_charges_may_be_stable": true, "transition_levels": []}, "structure": {"cell": {"a": 7.371, "b": 6.509, "c": 6.238}, "sites": [["Cu", "2a", 0, 0.1721, 0], ["Cu", "4b", 0.2476, 0.3406, 0.4621], ["P", "2a", 0, 0.8188, 0.492], ["Se", "2a", 0, 0.1435, 0.6127], ["Se", "2a", 0, 0.8241, 0.1311], ["S", "4b", 0.2348, 0.6623, 0.6016]], "relaxed_in": "r²SCAN", "starting_structure": "a calculated one from the Materials Project"}, "ground_state": {"method": "r²SCAN", "program": "our DFT code", "energy_above_hull_meV_per_atom": 19, "magnetic_order": "none"}, "notes_on_the_results": {"notes": ["The defect is neutral at every Fermi level, with no level found in the gap. No positive state was found to be stable in the gap. No negative state was found to be stable in the gap.", "Counting from the valence-band top, the study from r²SCAN's energies, in the same gap, has no level in the gap.", "At a charge of 0, it has 1 P at 2.07 Å, 1 S at 2.07 Å and 1 Cu at 2.44 Å, and one S atom has moved 0.9 Å away from it.", "No run was made at a positive charge, since the search stops where PBEsol shows no level of the defect's own for more holes, so such a state isn't ruled out."], "on_the_method": {"known_error": "This sort of defect wasn't checked systematically, but donors' levels deeper than 0.1 eV were 0.3 eV from measured ones on average, and anion vacancies' 0.5 eV."}}, "run_times": {"this_property": ["Our DFT code, r²SCAN single point (16 atoms, 36 k-points): 16 s on 4 vCPUs (Intel Xeon Platinum 8488C).", "Our DFT code, HSE06 single point with band energies (16 atoms, 54 k-points, bands at 3 k-points): 4.8 min on 16 vCPUs (Intel Xeon).", "Our DFT code, r²SCAN single point with band energies (16 atoms, 64 k-points, bands at 4 k-points): 5 s on 16 vCPUs (AMD EPYC).", "Our DFT code, r²SCAN DFPT Γ-point phonons, permittivity and Born charges with their ground state (16 atoms, 96 k-points, 504-point k-mesh for the density and further k-points of its own for the field's response): 4.5 min on 16 vCPUs (AMD EPYC).", "pydefect, finite-size charge corrections, 9 runs: 2 to 3 s each on 4 vCPUs, summing to 21 s.", "Its runs, timed or not, include those on the perfect crystal, and the semilocal search for the defect's structures."]}}